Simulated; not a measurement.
{"formula": "Sc2ZrAg", "space_group": "Imm2", "property": "plasma frequency and Fermi velocity", "method": {"name": "r²SCAN", "program": "The DFT code and BoltzTraP2 26.3.1", "known_error": "In our tests on 28 metals, its plasma frequencies missed the measured ones by 13% in the median and were mostly too high, most of all in the magnets Fe and FeSn, at 1.7 and 2.6 times the measured."}, "notes": ["BoltzTraP2 interpolated the bands from 980 irreducible k-points. The sums over the Fermi surface are at 300 K, without spin–orbit coupling. The plasma frequency is Drude's, unscreened. All electrons are taken to have one mean free path λ, which isn't calculated. Correlations that make electrons heavier are left out."], "caution": "The crystal's structure or ground state is in some doubt; see the notes after the results.", "structure": {"cell": {"a": 3.43, "b": 4.894, "c": 10.416}, "sites": [["Sc", "2a", 0, 0, 0], ["Sc", "2b", 0, 0.5, 0.2218], ["Zr", "2a", 0, 0, 0.4516], ["Ag", "2b", 0, 0.5, 0.7197]], "relaxed_in": "r²SCAN", "starting_structure": "a calculated one from the Alexandria database"}, "values": {"plasma_frequency_eV": 2.64, "rms_fermi_velocity_1e5_m_per_s": 2.97, "resistivity_times_mean_free_path_1e-16_ohm_m2": 22.7, "lowest_plasma_frequency_eV": 1.78, "highest_plasma_frequency_eV": 3.33, "resistivity_times_mean_free_path_along_best_axis_1e-16_ohm_m2": 15.2, "resistivity_times_mean_free_path_along_worst_axis_1e-16_ohm_m2": 42.5}, "ground_state": {"method": "r²SCAN", "program": "dft", "energy_above_hull_meV_per_atom": 101, "magnetic_order": "none"}, "notes_on_the_results": {"notes": ["The plasma frequency is 3.33 eV along a, 2.56 along b and 1.78 along c, with a root mean square of 2.64. On their own k-mesh, these sums have 0.66 states per eV and atom at the Fermi level.", "The resistivity times λ is 15.2 × 10⁻¹⁶ Ω m² along a, 23.3 along b and 42.5 along c, with a harmonic mean of 22.7.", "The remaining notes are on the crystal's structure and ground state.", "Another structure of this formula, one from Alexandria in space group P4/mmm, lies 71 meV per atom below the crystal."]}, "run_times": {"this_property": ["r²SCAN single point with band energies, 4 runs (4 atoms, 480 k-points): from 9 s (bands at 162 k-points) to 32 s (bands at 320 k-points) on 4 vCPUs, summing to 99 s.", "r²SCAN single point with band energies (4 atoms, 480 k-points, bands at 980 k-points): 11 s on 16 vCPUs (Intel Xeon).", "BoltzTraP2, band interpolation and Boltzmann transport, 3 runs (4 atoms, 5 bands): from 3 s (162 irreducible k-points) to 6 s (980 irreducible k-points) on 4 vCPUs (AMD EPYC), summing to 13 s.", "Together these used 10 vCPU-minutes."]}}